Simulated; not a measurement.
{"formula": "Ag2ZnF5", "space_group": "Cc", "property": "surface energy and band edges", "of": {"face": "(1 0 0)", "terminations": ["Ag, with F at 0.31 Å beneath it as cut", "F, with Ag at 0.57 Å beneath it as cut"]}, "method": {"name": "r²SCAN on a slab, with HSE06 for the band edges that are marked so", "program": "dft", "known_error": "We haven't tested such a face's values against measurement."}, "notes": ["The slab was started in the crystal's magnetic order, and no other was tried at the face.", "The surface stress is rough: in our test on one face of a metal, it went from 0.8 to 1.9 N/m with the mesh and the thickness.", "The moments are sizes, for each element's outermost atoms, however deep those lie. Each is within a sphere whose radius is about 0.4 of its atom's shortest bond, so a change in that bond at the face changes the value by that alone.", "The cut breaks 14.7 Ag–F (2.08 to 2.56 Å) bonds per nm², for the two new faces together.", "The slab's two sides differ, so its energy and stress are their means, and any pair of numbers is in the order of the terminations.", "The slab's atoms weren't shaken in DFT, so any distortion that orders the orbitals at the face may have been missed. In our tests with a U on six faces whose ions have a choice of orbitals, shaking lowered two surface energies, by 12 and 23%.", "The slab is bare and stoichiometric. A learned potential (PET-OMat) chose its cut and starting positions, from which r²SCAN relaxed it, with its middle held. A reconstruction may have been missed.", "The remaining notes are on the crystal's structure and ground state.", "r²SCAN can choose the wrong magnetic order, or give one to a crystal that really has none."], "caution": "Some of these results are doubtful; see the notes after them.", "structure": {"cell": {"a": 11.862, "b": 5.494, "c": 7.433, "beta": 116.28}, "sites": [["Ag", "4a", 0, 0.0047, 0], ["Ag", "4a", 0.18, 0.4784, 0.8236], ["Zn", "4a", 0.3155, 0.0116, 0.1145], ["F", "4a", 0.1269, 0.1952, 0.4358], ["F", "4a", 0.1946, 0.2744, 0.0996], ["F", "4a", 0.2946, 0.131, 0.845], ["F", "4a", 0.3782, 0.3048, 0.5863], ["F", "4a", 0.4706, 0.2189, 0.2335]], "relaxed_in": "r²SCAN", "starting_structure": "a calculated one from the Alexandria database", "slab": {"atoms": 48, "thickness_A": 16.0, "surface_cell": {"a": 5.49, "b": 7.43, "gamma": 90.0}}}, "values": {"mean_surface_energy_J_per_m2": 0.33, "ionisation_energy_eV": null, "electron_affinity_eV": null, "mean_tensile_surface_stress_averaged_over_directions_N_per_m": -0.3, "outer_atoms_move_out_from_slab_middle_A": [{"Ag": -0.65}, {"F": -0.22}], "moment_within_spheres_of_topmost_atoms_μB": [{"Ag": 0.21}, {"Ag": 0.46}], "their_moment_within_spheres_in_the_crystal_μB": [{"Ag": 0.32}, {"Ag": 0.28}]}, "ground_state": {"method": "r²SCAN", "program": "dft", "energy_above_hull_meV_per_atom": 39, "magnetic_order": "ferromagnetic", "kind_of_order_is_decided_in_this_method": false}, "notes_on_the_results": {"notes": ["Once relaxed, the slab seems to have an electric field inside, which tilts its levels from one face to the other. So its levels are unreliable, and aren't given as values.", "The slab has no gap. That may be because its faces have states of their own or charge passes between them, but also because its d or f electrons have filled other orbitals than in the crystal, so all its values are doubtful.", "The surface stress isn't converged with thickness: a thinner slab gives 0.1 N/m.", "Another cut of this face gives 0.39 J/m², as the mean of its two sides.", "The remaining notes are on the crystal's structure and ground state.", "The magnetic order is undecided, since the lowest states are too close to rank with confidence.", "Without a U, the gap in r²SCAN of a compound with moments on an open d shell can be several times too narrow."]}, "run_times": {"this_property": ["The learned potential PET-OMat, first guess at the structure, which DFT may not use (16 atoms): 12 s on 4 vCPUs (AMD EPYC).", "The learned potential PET-OMat, screening and relaxations of candidate slabs, 3 runs (at most 96 atoms): from 73 s (1 face) to 12 min (15 faces) on 16 vCPUs, summing to 14 min.", "r²SCAN single point, 38 runs (spin-polarised): from 24 s (32 atoms, 12 k-points, cell with vacuum) to 14 min (96 atoms, 40 k-points, cell with vacuum) on 16 vCPUs (AMD EPYC), summing to 2.5 h.", "r²SCAN relaxation in a fixed cell, 18 runs (spin-polarised, cell with vacuum): from 41 s (32 atoms, 15 k-points, 6 steps) to 22 min (96 atoms, 21 k-points, 13 steps) on 16 vCPUs (AMD EPYC), summing to 86 min.", "HSE06 single point with band energies, 2 runs (16 atoms, 36 k-points, bands at 6 k-points, spin-polarised): 64 to 78 s each on 16 vCPUs (AMD EPYC).", "PBEsol+U single point, 2 runs (16 atoms, 12 k-points, spin-polarised): 14 to 15 s each on 4 vCPUs (AMD EPYC).", "PBEsol+U search for the lowest filling of the orbitals (16 atoms, 12 k-points, spin-polarised, light settings): 18 s on 4 vCPUs (AMD EPYC).", "HSE06 single point with band energies (16 atoms, 36 k-points, bands at 16 k-points, spin-polarised): 1.8 min on 16 vCPUs (AMD EPYC).", "r²SCAN single point with band energies (16 atoms, 36 k-points, bands at 1 k-point, spin-polarised): 23 s on 4 vCPUs (AMD EPYC).", "r²SCAN single point with band energies, 3 runs (spin-polarised): from 14 s (16 atoms, 100 k-points, bands at 1 k-point) to 14 min (96 atoms, 40 k-points, bands at 17 k-points, cell with vacuum) on 16 vCPUs (AMD EPYC), summing to 20 min.", "HSE06 single point, 4 runs (spin-polarised, cell with vacuum): from 3.4 min (32 atoms, 12 k-points) to 21 min (64 atoms, 8 k-points) on 16 vCPUs (AMD EPYC), summing to 33 min.", "Together these used 82 vCPU-hours.", "These runs were for 6 cuts of its faces together."]}}